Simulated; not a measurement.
{"formula": "La2Pt4SnSb3", "space_group": "P-4m2", "property": "relaxed structure and formation energy", "method": {"name": "r²SCAN", "program": "our DFT code", "known_error": "On compounds other than oxides and halides in our tests, it missed measured formation enthalpies by 0.06 eV per atom and volumes by 1.6% on average. Its competing phases and elements may have used any of our builds. Put on one zero, their energies agreed within 0.13 meV per atom in nine of ten, but about one magnetic run in fifty ended in another state."}, "notes": ["A learned potential took the relaxation's first steps, and DFT finished it. No distortion of lower symmetry was looked for, except any that an order of spins or orbitals brings, so the crystal may be unstable against one.", "The values with spin–orbit coupling rest on a further run, with no atom moved. All the others leave it out. In our tests on six compounds, our DFT code and VASP differed by 0.01 eV per atom on average in the coupling's effect on the formation energy.", "The hull is built from a list of measured and predicted phases of these elements, in the same method. Most of those were relaxed by a learned potential and then loosely by DFT, which in a few left the potential's cell as it was.", "In our tests the cohesive energies of 22 transition metals missed by 0.4 eV per atom on average, and a compound carries its elements' errors in proportion.", "The states at the Fermi level are averaged over about 0.1 eV.", "A label such as Pt1 counts that element's sites, in the structure's order.", "Our list of phases has no other structure of this formula, so none was compared.", "r²SCAN puts grey tin, the reference for Sn, about 0.1 eV per atom too far below white tin, the metal (against the real difference in Mehl et al., arXiv:2010.07168). So a metal's formation energy can be about 0.1 eV too high for each Sn atom, as our fit to measured intermetallics also finds, with a wide scatter. That changes its energy above the hull only where elemental Sn is a competing phase."], "structure": {"cell": {"a": 4.642, "c": 10.611}, "sites": [["La", "2g", 0, 0.5, 0.2368], ["Pt", "1a", 0, 0, 0], ["Pt", "1b", 0.5, 0.5, 0], ["Pt", "2g", 0, 0.5, 0.6266], ["Sn", "1c", 0.5, 0.5, 0.5], ["Sb", "1d", 0, 0, 0.5], ["Sb", "2g", 0, 0.5, 0.872]], "relaxed_in": "r²SCAN", "before_relaxation": {"source": "a calculated one from the Alexandria database", "space_group": "P-4m2", "cell": {"a": 4.635, "c": 10.804}, "sites": [["La", "2g", 0, 0.5, 0.2349], ["Pt", "1a", 0, 0, 0], ["Pt", "1b", 0.5, 0.5, 0], ["Pt", "2g", 0, 0.5, 0.6294], ["Sn", "1c", 0.5, 0.5, 0.5], ["Sb", "1d", 0, 0, 0.5], ["Sb", "2g", 0, 0.5, 0.8708]]}}, "values": {"formation_energy_eV_per_atom": -0.99, "energy_above_hull_meV_per_atom": 34, "cohesive_energy_eV_per_atom": 5.14, "band_gap_eV": 0.0, "states_at_fermi_level_per_eV_per_atom": 0.43, "unenhanced_sommerfeld_coefficient_mJ_per_K2_per_mol_of_atoms": 1.01, "density_g_per_cm3": 11.2, "volume_Å3_per_atom": 22.86, "magnetic_order": "none", "formation_energy_with_spin_orbit_eV_per_atom": -0.961, "band_gap_with_spin_orbit_eV": 0.0, "states_at_fermi_level_with_spin_orbit_per_eV_per_atom": 0.43, "dimensions_of_bonding": 3, "is_polar": false, "nearest_neighbours_Å": {"Pt–Sb": 2.6, "Pt–Sn": 2.68, "La–Pt": 3.42}, "neighbours": {"La": "8 Pt (4 at 3.42 and 4 at 3.59 Å), 6 Sb (4 at 3.48 and 2 at 3.63 Å) and 2 Sn at 3.63 Å [1 more Sb at 3.87 Å]", "Pt1 and Pt2": "4 Sb at 2.69 Å, 4 Pt at 3.28 Å and 4 La at 3.42 Å", "Pt3": "3 Sb (1 at 2.60 and 2 at 2.68 Å), 2 Sn at 2.68 Å and 4 La at 3.59 Å", "Sn": "4 Pt at 2.68 Å, 4 Sb at 3.28 Å and 4 La at 3.63 Å [distorted cuboctahedron]", "Sb1": "4 Pt at 2.68 Å, 4 Sn at 3.28 Å and 4 La at 3.63 Å [distorted cuboctahedron]", "Sb2": "5 Pt (1 at 2.60 and 4 at 2.69 Å) and 4 La at 3.48 Å [1 more La at 3.87 Å]"}, "lowest_mixture_of_other_formulas": [{"formula": "LaPtSb", "space_group": "P6_3mc", "share_of_atoms": 0.567, "formation_energy_eV_per_atom": -1.339, "structure_is_by_analogy": true}, {"formula": "PtSn", "space_group": "P6_3/mmc", "share_of_atoms": 0.2, "formation_energy_eV_per_atom": -0.607, "structure_is_from": "the Materials Project"}, {"formula": "PtSb2", "space_group": "Pa-3", "share_of_atoms": 0.167, "formation_energy_eV_per_atom": -0.53, "structure_is_from": "the Materials Project"}, {"formula": "LaPt5", "space_group": "P6/mmm", "share_of_atoms": 0.067, "formation_energy_eV_per_atom": -0.83, "structure_is_from": "the Materials Project"}], "energy_above_that_mixture_meV_per_atom": 34}, "notes_on_the_results": {"notes": ["The formation energy is relative to double hcp La, fcc Pt, grey Sn and rhombohedral Sb.", "No lower state came from starting with parallel spins."]}, "run_times": {"relaxation_and_ground_state": ["The learned potential PET-MAD, first guess at the structure, which DFT may not use (10 atoms): 15 s on 4 vCPUs (AMD EPYC).", "Our DFT code, r²SCAN single point, 5 runs (10 atoms): from 9 s (144 k-points, light settings) to 26 s (384 k-points) on 4 vCPUs (AMD EPYC), summing to 95 s.", "Our DFT code, r²SCAN relaxation (10 atoms, 192 k-points, 4 steps): 13 s on 16 vCPUs (AMD EPYC).", "Our DFT code, r²SCAN single point with band energies (10 atoms, 196 k-points, bands at 121 k-points): 16 s on 16 vCPUs (AMD EPYC).", "Our DFT code, r²SCAN single point with density of states (10 atoms, 147 k-points, 1,176-point k-mesh for the density of states): 13 s on 16 vCPUs (AMD EPYC).", "Our DFT code, r²SCAN+SOC single point with density of states (10 atoms, 147 k-points, 1,176-point k-mesh for the density of states): 46 s on 16 vCPUs (AMD EPYC).", "Together these used 31 vCPU-minutes."]}}